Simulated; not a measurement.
{"formula": "TcI4", "space_group": "P2/c", "property": "orbital make-up of the electronic states", "method": {"name": "r²SCAN+rVV10, with Löwdin's projections of the states", "program": "our DFT code", "known_error": "In our tests on 61 crystals, our DFT code and VASP agreed within 0.05 eV on a centre and 1 point on a share nine times in ten, but another choice of orbitals often changes a share by 10 to 60% of itself, and typically moves a centre by 0.1 eV, or by 0.3 for an early metal's d and 0.7 for a metal's p."}, "notes": ["Our DFT code projects the states on free atoms' orbitals, made orthogonal by Löwdin's method, and our own script averages over energy, so counts and shares are approximate.", "A shell's centre is the mean energy of the middle 80% of its filled states, over all its element's atoms, and its marks are the means around their 10% and 90% points. Its count includes its share of the bonds, so a formally empty shell has one too.", "Energies are from the valence-band top, and states are counted down to −12 eV, or −17 for I 5p. A shell may have gaps between its marks, so its centre is a mean and needn't be a level. Weight in a distant band can pull a mark far out, and the centre too.", "The shares of the highest filled and the lowest empty state are means over any states that are degenerate with them. Those within 0.3 eV can differ, since a flatter band nearby can outweigh that state.", "The rest of the states lies in shells that aren't named, such as most elements' outer s, or in no orbital, as between the atoms. Most metals' empty p shells aren't projected on, so their neighbours' counts and shares take in part of that weight.", "These states are calculated without spin–orbit coupling, which would split I 5p.", "The remaining notes are on the crystal's structure and ground state.", "Without a U, the gap in r²SCAN+rVV10 of a compound with moments on an open d shell can be several times too narrow.", "With spin–orbit coupling a gap in r²SCAN+rVV10 is usually too narrow, so it needn't be nearer the real one than the gap without.", "r²SCAN+rVV10 can choose the wrong magnetic order, or give one to a crystal that really has none."], "caution": "The crystal's structure or ground state is in some doubt; see the notes after the results.", "values": {"filled_shells": {"Tc 4d": {"electrons_per_atom": 5.7, "centre_eV": -2.76, "lower_mark_eV": -4.2, "upper_mark_eV": -0.6}, "I 5p": {"electrons_per_atom": 5.1, "centre_eV": -2.1, "lower_mark_eV": -4.1, "upper_mark_eV": -0.4}}, "shares_within_0.3_eV_of_the_valence_band_top_percent": {"I 5p": 87, "Tc 4d": 13, "the rest": 1}, "shares_within_0.3_eV_of_the_conduction_band_bottom_percent": {"Tc 4d": 72, "I 5p": 25, "the rest": 3}, "shares_of_the_highest_filled_state_percent": {"I 5p": 98, "Tc 4d": 1, "the rest": 1}, "shares_of_the_lowest_empty_state_percent": {"Tc 4d": 79, "I 5p": 18, "the rest": 3}}, "structure": {"cell": {"a": 6.922, "b": 8.047, "c": 6.843, "beta": 108.08}, "sites": [["Tc", "2e", 0, 0.1409, 0.25], ["I", "4g", 0.2327, 0.116, 0.9934], ["I", "4g", 0.2504, 0.3644, 0.4721]], "relaxed_in": "r²SCAN+rVV10", "starting_structure": "a calculated one from the Alexandria database"}, "ground_state": {"method": "r²SCAN+rVV10", "program": "our DFT code", "energy_above_hull_meV_per_atom": 0, "magnetic_order": "antiferromagnetic"}, "notes_on_the_results": {"notes": ["The remaining notes are on the crystal's structure and ground state.", "The ground state's band edges weren't searched for again with spin–orbit coupling, so its gap with that may be too wide."]}, "run_times": {"this_property": ["Our DFT code, r²SCAN+rVV10 single point with density of states (20 atoms, 45 k-points, 324-point k-mesh for the density of states, spin-polarised): 4.6 min on 16 vCPUs (AMD EPYC)."]}}